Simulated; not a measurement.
{"formula": "Sc2BiP", "space_group": "R-3m", "property": "band gap", "method": {"name": "HSE06, without phonons or spin–orbit coupling, but for the values that name the coupling", "program": "dft", "known_error": "In our tests HSE06 closed several narrow gaps, of up to 0.3 eV, and an optical one of 0.75 eV. A zero can also be false where the real crystal has a lower symmetry."}, "structure": {"cell": {"a": 3.93, "c": 20.255}, "sites": [["Sc", "6c", 0, 0, 0.2375], ["Bi", "3a", 0, 0, 0], ["P", "3b", 0, 0, 0.5]], "relaxed_in": "r²SCAN", "starting_structure": "a calculated one from the Alexandria database"}, "values": {"band_gap_eV": 0.0, "band_gap_with_spin_orbit_eV": 0.0}, "ground_state": {"method": "r²SCAN", "program": "dft", "energy_above_hull_meV_per_atom": 46, "band_gap_eV": 0.0, "band_gap_with_spin_orbit_eV": 0.0, "magnetic_order": "none"}, "notes_on_the_results": {"notes": ["When HSE06 is made self-consistent with spin–orbit coupling, there is still no gap."]}, "run_times": {"this_property": ["HSE06 single point with band energies (4 atoms, 196 k-points, bands at 2 k-points): 8 s on 16 vCPUs (AMD EPYC).", "r²SCAN+SOC single point with band energies (4 atoms, 338 k-points, with a search for the band edges over many further k-points): 8 s on 16 vCPUs (AMD EPYC).", "HSE06+SOC single point with band energies (4 atoms, 196 k-points, bands at 2 k-points): 72 s on 16 vCPUs (AMD EPYC).", "Together these used 23 vCPU-minutes."]}}